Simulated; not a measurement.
{"defect": "interstitial Li", "place": "1.8 Å into the amorphous Al₂O₃ from interface 1, amorphous In₃GaZn₂O₈ under amorphous Al₂O₃", "stack": "amorphous Al₂O₃ on amorphous In₃GaZn₂O₈", "series": ["an interstitial at one place by the interface (at atom O134) in a stack of amorphous Al₂O₃ on amorphous In₃GaZn₂O₈, by its element"], "model": "The clean cell has 270 atoms and is 11.0 × 11.0 Å in the plane. It repeats 15 Å of amorphous In₃GaZn₂O₈ and 12 Å of amorphous Al₂O₃, with no vacuum. The periodic stack has 15 Å of amorphous In₃GaZn₂O₈ and 12 Å of amorphous Al₂O₃, with two abrupt interfaces and no hydrogen. Both glasses were melted and quenched together, with walls to keep their cations from mixing, on the learned potential NEP89, and then annealed on the learned potential PET-MAD, while a restraint kept the layers from polarising along the normal. This one was chosen from 8 that r²SCAN relaxed, by their energies, gaps, built-in fields and odd coordinations. It was quenched as InGaZnO₄, and In then replaced half of the Ga, evenly in depth and on the sites with more neighbours. r²SCAN aged it by keeping whichever of 882 local disturbances lowered it, and relaxed its atoms and its period at a fixed area. The glass rearranged on that replacement, with atoms moving by up to 2.1 Å, so a site may have other neighbours than in the InGaZnO₄ stack. It is one model of many possible local structures.", "method": "Plane-wave PAW DFT in our DFT code, with waves that fade out about a cutoff of 510 eV and end at 561, the one k-point (¼, ¼, ¼) and 0.01 eV of Gaussian smearing. The meta-GGA r²SCAN and the screened hybrid HSE06 each relaxed all the atoms, at a fixed lattice. The learned potential PET-MAD, which knows no charge, relaxed 76 starts near this site and proposed 32 forms. Rough neutral single points, and then the relaxed states' orbitals, suggested which charges could be stable with the Fermi level between about -0.2 and 3.9 eV on HSE06's scale below. No charge past ±4 was tried, nor past ±2 in a cell that differs from the clean one only by an O atom or an added H. r²SCAN relaxed the likeliest forms, and some that were built by rule, with the charge +1 or 0. In each charge that it held, it also relaxed any new form among the lowest two that another learned potential found from those forms and 32 or more distortions. That search had two rounds, whose starts and forms are counted together, repeats included. The second had more and other distortions, and handed up to twice as many forms to r²SCAN. HSE06 relaxed the lowest of them and further starts, with the charge +1 or 0. Each charge's lowest state was then solved again, in every functional, with a free spin and a search for lower electronic states. A charge counts only if it stays at the defect. Its periodic images are removed by this study's own solution of Komsa and Pasquarello's model, with a Gaussian charge and a fitted dipole between layers of calculated permittivity, lined up at the far atoms. As a check, HSE06 relaxed each state again in a cell of twice the area, without that search. A layer's band edges are calculated apart, in the same functional on a k-mesh, and lined up by the potential at its inner atoms. They are the bulk material's, and lack a thin layer's confinement, though a monolayer's are those of the lone sheet. A crystal's have r²SCAN's shift from spin–orbit coupling, which nothing else has, and a glass's lie in the tails of its bands. No energy has vibrations or temperature.", "known_errors": "Against 10 measured levels of dangling bonds at Si and SiC under SiO₂, HSE06 was 0.58 eV off on average (28% of the gap). That failed our check, as it did no better between like cases than predicting no change. On Si its +1/0 levels were on average 0.31 eV too low (28%), and its 0/−1 levels 0.13 eV too high (12%). On SiC those of a C adatom over a second-layer C, which may not be the measured centre, were 2.01 eV too high (62%). Against 46 measured levels of main-group defects in bulk crystals, placed in the middle of such stacks' channels, HSE06 gave a value for 43, and was 0.13 eV off on average (7% of the gap). That missed our marks, but beat predicting no change between like cases. Against 24 measured levels of transition metals placed likewise, HSE06 was 0.18 eV off on average (13% of the gap). That passed our check. Against 9 measured levels in insulators, which are less surely assigned, HSE06 gave a value for 7, and was 0.54 eV off on average (8% of the insulator's calculated gap), mostly too low. That missed our marks, but beat predicting no change between like cases. Against 36 measured valence offsets at insulators, HSE06 was 0.73 eV off on average (36% of their size), mostly too low. That missed our marks, but beat predicting no change between like cases. HSE06's isotropic hyperfine couplings were a median of 22% from 9 measured ones. That missed our marks, but beat predicting no change between like cases. A 4×4 k-mesh moved r²SCAN's formation energies of seven defects by up to 0.03 eV (about 1%) in a stack on Si that is 12 Å wide, and a Si vacancy's by 0.18 eV (about 5%) in one of 11 Å. The search for forms had one round unless the method says two, and it can miss a lower one, above all in a glass. After one round, a harder search put some charge over 0.1 eV lower in r²SCAN in 18 of 70 random defects, by 0.55 eV on average (19% of those formation energies) and up to 1.3. After two, a third round did so in 8 of 50 others, by 0.47 eV on average (23% of those formation energies) and up to 1.0. A state with fewer than two unpaired electrons had our DFT code's light search for lower electronic states, and its standard one lowered none of 180 such states. In 139 defects, VASP's r²SCAN levels on the same structures differed by 0.02 eV on average (0.8% of the first layer's HSE06 gap).", "notes": ["None of the other charges that were tried gave HSE06 a deep level in that range. This cell can't show a shallow level.", "The defect may have further levels in its own layer's wider gap, since a charge whose orbital lies in the bands of amorphous In₃GaZn₂O₈ can't be kept on it here.", "In HSE06 the valence band of amorphous Al₂O₃ reaches into the gap of amorphous In₃GaZn₂O₈, to 0.09 eV, so a level or a Fermi level under that lies in that band."], "conventions": "Edges, levels and orbitals count from each functional's own valence edge of amorphous In₃GaZn₂O₈, where that layer comes nearest to the defect. A formation energy has the Fermi level there, and exchanges atoms with bcc Li. A solid element has its r²SCAN structure, a dense k-mesh, and no spin unless it's Cr, Mn, Fe, Co or Ni. A hybrid's energy for a metal is a doubtful zero, as the program often warned there of an unstable state, and its search lowered Co and Ni by 0.1 to 0.3 eV an atom. Atoms keep their numbers in the clean stack. The near atoms' places count from the defect's centre, with z across the layers. Each is at its periodic image nearest that, so a bond may cross the cell's edge. An IAO charge is an atom's charge in our DFT code's intrinsic atomic orbitals.", "band_edges_eV": {"HSE06": {"amorphous In₃GaZn₂O₈": {"valence": 0.0, "conduction": 2.26}, "amorphous Al₂O₃": {"valence": 0.09, "conduction": 5.52}}, "HISS": {"amorphous In₃GaZn₂O₈": {"valence": 0.0, "conduction": 3.19}, "amorphous Al₂O₃": {"valence": 0.0, "conduction": 6.5}}, "TASK": {"amorphous In₃GaZn₂O₈": {"valence": 0.0, "conduction": 2.07}, "amorphous Al₂O₃": {"valence": -0.03, "conduction": 6.08}}, "r²SCAN": {"amorphous In₃GaZn₂O₈": {"valence": 0.0, "conduction": 1.18}, "amorphous Al₂O₃": {"valence": 0.07, "conduction": 4.44}}}, "lowest held charges as the Fermi level rises through the gap of amorphous In₃GaZn₂O₈": {"HSE06": ["+1"], "HISS": ["+1"], "TASK": ["+1"], "r²SCAN": ["+1"]}, "charge_states": [{"charge": "+1", "formation_energy_eV": {"HSE06": -4.16, "HISS": -4.82, "r²SCAN": -3.36}, "in_HSE06": {"net_spin_moment_mu_B": 0, "atoms": [{"atom": "Li271", "bonds_angstrom": {"O205": 1.841, "O106": 1.879, "O101": 2.009, "O215": 2.084, "O122": 2.182}, "iao_charge": 0.84}], "new_bonds_angstrom": {"O101–Li271": 2.01, "O106–Li271": 1.88, "O122–Li271": 2.18, "O205–Li271": 1.84, "O215–Li271": 2.08}, "largest_move_of_a_host_atom_angstrom": {"within 5 Å": 0.18, "beyond": 0.17}, "included_correction_for_periodic_images_eV": 0.08, "near_atoms_angstrom": {"Li271": [0.0, 0.0, 0.0], "O205": [1.01, 0.32, 1.51], "O106": [0.66, -0.1, -1.76], "O101": [-1.72, -0.94, -0.46], "O215": [-1.2, 1.53, 0.75], "O122": [0.74, -2.02, 0.38], "Ga11": [-1.14, -0.49, -2.26], "Al183": [0.91, -1.35, 2.03], "Al164": [-2.55, 0.3, 0.59], "Al154": [0.27, 1.95, 1.76], "Al178": [-0.9, -2.53, -0.11], "Al179": [0.56, 1.68, -2.19], "In25": [2.19, -1.5, -1.2], "O216": [-1.31, 1.35, -2.23], "Al171": [2.82, 1.03, 1.06], "O62": [0.28, 3.13, -1.07], "O210": [1.88, 2.56, 1.08]}}, "change of HSE06's formation energy in a cell of twice the area, eV": -0.01, "higher_forms_without_the_electronic_search": {"r²SCAN": [{"eV_higher": 0.45, "net_spin_moment_mu_B": 0, "new_bonds_angstrom": {"Ga11–O246": 1.94, "Zn47–O268": 2.0, "O101–Li271": 2.06, "O106–Li271": 1.81, "O122–Li271": 2.16, "O205–Li271": 1.94, "O215–Li271": 2.04}, "broken_bonds_angstrom": {"Ga11–O106": 2.65, "In12–O268": 2.99, "In40–O246": 3.34}}, {"eV_higher": 0.62, "net_spin_moment_mu_B": 0, "new_bonds_angstrom": {"In38–O138": 2.44, "Zn47–O268": 2.15, "O82–Li271": 1.9, "O105–Al153": 2.04, "O105–Li271": 1.91, "O134–Al171": 2.0, "O134–Li271": 1.73, "Al149–O246": 1.73, "Al149–Li271": 2.3, "Al156–O210": 2.15, "O204–Li271": 1.96}, "broken_bonds_angstrom": {"In40–O105": 3.52, "In40–O246": 2.57, "O134–Al149": 3.86, "Al165–O222": 2.58}}, {"eV_higher": 0.69, "net_spin_moment_mu_B": 0, "new_bonds_angstrom": {"O101–Li271": 2.06, "O106–Li271": 1.88, "O122–Li271": 2.0, "Al178–O259": 1.85, "O205–Li271": 1.92}, "broken_bonds_angstrom": {"O122–Al178": 3.27}}]}}], "charges_tried_and_not_held": {"HSE06": {"0": "an electron lay in the stack's own empty states, wholly or in part"}, "r²SCAN": {"0": "an electron lay in the stack's own empty states, wholly or in part"}}, "agreement_of_the_functionals": {"formation_energies_of_one_sign": "1 of 1"}, "run_times": ["r²SCAN relaxation in our DFT code (270 atoms): 64 s on 16 vCPUs (AMD EPYC).", "search of the defect's forms with the learned potential PET-MAD, 2 runs (271 atoms): 359 to 425 s each on 16 vCPUs (AMD EPYC).", "r²SCAN single point with a search for lower states in our DFT code (270 atoms): 129 s on 16 vCPUs (AMD EPYC).", "r²SCAN rough single points on the proposed forms in our DFT code, 4 runs (271 atoms): 141 to 158 s each on 16 vCPUs (AMD EPYC 9755).", "r²SCAN relaxation in our DFT code, 12 runs (271 atoms): 12 to 17 s each on one H100.", "relaxations with a learned potential, and not DFT, 2 runs (271 atoms): 13 to 21 s each on one shared H100.", "r²SCAN single point with a search for lower states in our DFT code (271 atoms): 16 s on one H100.", "HSE06 relaxation in our DFT code, 2 runs (270 to 540 atoms): 25 to 32 s each on one H200.", "HSE06 single point with a search for lower states in our DFT code (270 atoms): 598 s on 32 vCPUs (AMD EPYC).", "HSE06 relaxation in our DFT code, 3 runs (271 to 541 atoms): 16 to 48 s each on one H100.", "HSE06 single point with a search for lower states in our DFT code (271 atoms): 38 s on one H100.", "HISS single point with a search for lower states in our DFT code (271 atoms): 54 s on one H100.", "HISS single point with a search for lower states in our DFT code (270 atoms): 909 s on 32 vCPUs (Intel Xeon).", "TASK single point with a search for lower states in our DFT code (271 atoms): 13 s on one H100.", "TASK single point with a search for lower states in our DFT code (270 atoms): 136 s on 16 vCPUs (AMD EPYC)."]}